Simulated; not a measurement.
{"formula": "Cu2GeSe2S", "space_group": "Cmc2_1", "property": "spin–orbit splittings at the band edges", "method": {"name": "r²SCAN with spin–orbit coupling", "program": "dft", "known_error": "In our tests on 11 semiconductors with no atom heavier than tellurium, r²SCAN's split-off energies were typically 5% under the measured ones (in Carrier and Wei, arXiv:cond-mat/0403409), while its gaps are usually too narrow, and its spin splittings have had only one test against measurement (Sakano et al., arXiv:1205.3005)."}, "notes": ["The bands, and so the gap, were made self-consistent with spin–orbit coupling, with no atom moved.", "Coordinates of k are in the reciprocal axes of the conventional cell.", "The remaining notes are on the crystal's structure and ground state.", "r²SCAN puts Cu's and Ag's filled d levels too high, so such a compound's gap is typically 0.6 to 1.1 eV too narrow, and can close."], "caution": "Some of these results are doubtful; see the notes after them.", "values": {"r²SCAN_gap_without_the_coupling_eV": 0.3, "r²SCAN_gap_with_the_coupling_eV": 0.29, "valence_top_at": "near k = (0, 0.03, 0)", "conduction_bottom_at": "near k = (0.02, 0, 0)", "valence_spin_splitting_meV": 18, "valence_spin_splitting_coefficient_α_eV_Å": 0.44, "conduction_spin_splitting_meV": 18, "conduction_spin_splitting_coefficient_α_eV_Å": 0.82}, "structure": {"cell": {"a": 11.579, "b": 6.66, "c": 6.35}, "sites": [["Cu", "8b", 0.1546, 0.1738, 0], ["Ge", "4a", 0, 0.334, 0.4905], ["Se", "8b", 0.1682, 0.169, 0.3766], ["S", "4a", 0, 0.3364, 0.8669]], "relaxed_in": "r²SCAN", "starting_structure": "a calculated one from the Alexandria database"}, "ground_state": {"method": "r²SCAN", "program": "dft", "energy_above_hull_meV_per_atom": 34, "magnetic_order": "none"}, "notes_on_the_results": {"notes": ["r²SCAN's gap with the coupling, 0.29 eV, is well under HSE06's with spin–orbit coupling, 0.94, which can make the spin splittings many times too large.", "Without the coupling, the valence edge at Γ has three levels within 93 meV. With it, the second pair of levels there lies 64 meV lower than the first, and the third 117 meV lower. The closest fit to one threefold level has a split-off energy of 59 meV, with the reverse of the coupling's sign in p orbitals. That doesn't count as a value, since unrelated levels can fit an energy so far under their spread by chance.", "Without the coupling, the conduction edge isn't a threefold level that lies clear of the other bands, so it gets no split-off energy.", "Spins at the valence edge: the band's two branches lie 18 meV apart. The edge lies 0.026 Å⁻¹ from Γ, where time reversal makes them meet, and 5.2 meV higher than the band there. Near Γ they part by 2αk, with a linear coefficient α of 0.44 eV Å along [0 1 0], 0.19 along [1 0 0], and next to nothing at right angles to both. The spins circle round the point at right angles to k, in Rashba's pattern. Their component along any one axis makes up at most 85% of their squared length, with each direction of k weighted by its splitting squared. Rashba's pattern makes up 85% of the spins' squared length, with the same weights.", "Spins at the conduction edge: the band's two branches lie 18 meV apart. The edge lies 0.011 Å⁻¹ from Γ, where time reversal makes them meet, and 4.1 meV lower than the band there. Near Γ they part by 2αk, with a linear coefficient α of 0.82 eV Å along [1 0 0], 0.45 along [0 1 0], and next to nothing at right angles to both. The spins circle round the point at right angles to k, in Rashba's pattern. Their component along any one axis makes up at most 77% of their squared length, with each direction of k weighted by its splitting squared. Rashba's pattern makes up 92% of the spins' squared length, with the same weights."]}, "run_times": {"this_property": ["r²SCAN+SOC single point with band energies (12 atoms, 72 k-points, with a search for the band edges over many further k-points): 90 s on 16 vCPUs (Intel Xeon)."]}}